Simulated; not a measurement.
{"formula": "La3MgZn4", "space_group": "R-3m", "property": "relaxed structure and formation energy", "method": {"name": "r²SCAN", "program": "dft", "known_error": "On alloys and other crystals with few anions or none in our tests, it missed measured formation enthalpies by 0.05 eV per atom and volumes by 1.5% on average. Its competing phases and elements may have used any of our builds. Put on one zero, their energies agreed within 0.13 meV per atom in nine of ten, but about one magnetic run in fifty ended in another state."}, "notes": ["The hull is built from a list of measured and predicted phases of these elements, in the same method. Most of those were relaxed by a learned potential and then loosely by DFT, which in a few left the potential's cell as it was.", "The states at the Fermi level are averaged over about 0.1 eV.", "A label such as La1 counts that element's sites, in the structure's order.", "The formation energy is relative to double hcp La, hcp Mg and hcp Zn.", "Our list of phases has no other structure of this formula, so none was compared."], "values": {"formation_energy_eV_per_atom": -0.286, "energy_above_hull_meV_per_atom": 53, "cohesive_energy_eV_per_atom": 2.71, "band_gap_eV": 0.0, "states_at_fermi_level_per_eV_per_atom": 0.71, "unenhanced_sommerfeld_coefficient_mJ_per_K2_per_mol_of_atoms": 1.67, "density_g_per_cm3": 5.94, "volume_Å3_per_atom": 24.57, "magnetic_order": "none", "dimensions_of_bonding": 3, "is_polar": false, "nearest_neighbours_Å": {"La–Zn": 3.04, "Mg–Zn": 3.14}, "neighbours": {"La1": "8 Zn (6 at 3.17 and 2 at 3.27 Å) and 6 La at 3.77 Å", "La2": "8 Zn at 3.04 to 3.47 Å, 3 Mg at 3.57 Å and 3 La at 3.77 Å", "Mg": "8 Zn (6 at 3.14 and 2 at 3.17 Å) and 6 La at 3.57 Å", "Zn1": "5 La (1 at 3.04, 3 at 3.11 and 1 at 3.27 Å) and 3 Mg at 3.14 Å", "Zn2": "7 La (3 at 3.17, 3 at 3.19 and 1 at 3.47 Å) and 1 Mg at 3.17 Å"}, "shortest_distances_of_other_pairs_Å": {"Zn–Zn": 3.62}, "lowest_mixture_of_other_formulas": [{"formula": "LaZn2", "space_group": "Imma", "share_of_atoms": 0.375, "formation_energy_eV_per_atom": -0.4, "structure_is_from": "the Materials Project"}, {"formula": "LaMgZn", "space_group": "P-62m", "share_of_atoms": 0.375, "formation_energy_eV_per_atom": -0.284, "structure_is_by_analogy": true}, {"formula": "LaZn", "space_group": "Pm-3m", "share_of_atoms": 0.25, "formation_energy_eV_per_atom": -0.329, "structure_is_from": "the Materials Project"}], "energy_above_that_mixture_meV_per_atom": 53}, "structure": {"cell": {"a": 5.125, "c": 25.925}, "sites": [["La", "3a", 0, 0, 0], ["La", "6c", 0, 0, 0.2435], ["Mg", "3b", 0, 0, 0.5], ["Zn", "6c", 0, 0, 0.1263], ["Zn", "6c", 0, 0, 0.3775]], "relaxed_in": "r²SCAN", "before_relaxation": {"source": "a calculated one from the Alexandria database", "space_group": "R-3m", "cell": {"a": 5.139, "c": 26.084}, "sites": [["La", "3a", 0, 0, 0], ["La", "6c", 0, 0, 0.243], ["Mg", "3b", 0, 0, 0.5], ["Zn", "6c", 0, 0, 0.1262], ["Zn", "6c", 0, 0, 0.3759]]}}, "notes_on_the_results": {"notes": ["DFT reaches this structure both by itself and after a learned potential has taken the relaxation's first steps. No distortion of lower symmetry was looked for, except any that an order of spins or orbitals brings, so the crystal may be unstable against one.", "No lower state came from starting with parallel or opposed spins."]}, "run_times": {"relaxation_and_ground_state": ["The learned potential PET-MAD, first guess at the structure, which DFT may not use (8 atoms): 16 s on 4 vCPUs (AMD EPYC).", "r²SCAN single point, 8 runs (8 atoms): from 8 s (200 k-points, light settings) to 18 s (49 k-points, spin-polarised) on 4 vCPUs (AMD EPYC), summing to 1.7 min.", "r²SCAN single point, 3 runs (16 atoms, spin-polarised, light settings): from 8 s (98 k-points) to 16 s (100 k-points) on 16 vCPUs (AMD EPYC), summing to 39 s.", "r²SCAN relaxation (8 atoms, 242 k-points, 6 steps): 9 s on 16 vCPUs (AMD EPYC).", "r²SCAN relaxation (8 atoms, 81 k-points, 3 steps): 11 s on 4 vCPUs (AMD EPYC).", "r²SCAN single point with band energies (8 atoms, 256 k-points, bands at 150 k-points): 9 s on 16 vCPUs (AMD EPYC).", "Together these used 24 vCPU-minutes."]}}